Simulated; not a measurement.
{"formula": "Nb6CrGa", "space_group": "Pm-3", "property": "electric field gradients and quadrupole couplings", "method": {"name": "r²SCAN", "program": "dft", "known_error": "In our tests on 74 crystals, none a known magnet or with a U, 83 quadrupole couplings lay typically 10% from the measured ones, but small ones can be far off, and in four salts with nearly degenerate d orbitals Fe's Mössbauer splittings were mostly 1.6 to 3 times too large."}, "notes": ["The gradients are for atoms at rest. Vzz is the tensor's principal value of largest size. A coupling is the size of eQVzz/h, for the isotope's tabulated quadrupole moment Q (Stone, IAEA, INDC(NDS)-0833, 2021).", "The gradients are those of the magnetic state, whose order, uneven filling of the orbitals or slight distortion can give a site a gradient or an asymmetry that the structure's symmetry forbids. Where it makes a site's atoms differ, the largest is given. An NQR line leaves out the hyperfine field of that order, which would split it.", "The remaining notes are on the crystal's structure and ground state.", "r²SCAN puts the magnetic metals Cr, Fe and Co too low in energy beside many of their compounds, so one that has been made can seem unstable, most of all where that element is among its competing phases.", "r²SCAN can give a metal moments that are too large, or that the real one lacks, and can choose the wrong order."], "structure": {"cell": {"a": 5.158}, "sites": [["Nb", "6f", 0.2448, 0, 0.5], ["Cr", "1a", 0, 0, 0], ["Ga", "1b", 0.5, 0.5, 0.5]], "relaxed_in": "r²SCAN", "starting_structure": "a guess, made by putting other elements into a known structure and scaling its cell"}, "values": {"sites": {"Nb": {"Vzz_1e21_V_per_m2": 12.9, "asymmetry": 0.63, "Vzz_axis": "along ⟨100⟩ (towards a neighbouring Nb)", "isotope": "93Nb", "quadrupole_coupling_size_MHz": 99.5, "highest_NQR_line_MHz": 16.0}, "Cr": {"Vzz_1e21_V_per_m2": 0.0}, "Ga": {"Vzz_1e21_V_per_m2": 0.0}}}, "ground_state": {"method": "r²SCAN", "program": "dft", "energy_above_hull_meV_per_atom": 30, "magnetic_order": "ferromagnetic"}, "notes_on_the_results": {"notes": ["By Löwdin's projections, Nb's d orbitals hold 4.35 electrons, and dxy + dx²−y² − (dxz + dyz)/2 − dz² is −0.23, with z along the axis of Vzz. These counts move charge from anions to cations, so they compare only between sites with like neighbours, and to about 0.03 electron. A positive imbalance makes Vzz more positive, but uneven p orbitals, which aren't counted, often outweigh it."]}, "run_times": {"this_property": ["r²SCAN single point with electric field gradients, 2 runs (8 atoms, spin-polarised): 22 s (1,372 k-points) and 38 s (2,662 k-points) on 16 vCPUs (AMD EPYC).", "r²SCAN single point (8 atoms, 686 k-points, spin-polarised): 52 s on 4 vCPUs (AMD EPYC).", "Together these used 19 vCPU-minutes."]}}